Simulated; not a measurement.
{"formula": "Al2TeSe2", "space_group": "I4_1md", "property": "lattice thermal conductivity", "of": {"temperature_K": 300}, "method": {"name": "the phonons' Boltzmann equation with three-phonon, four-phonon and isotope scattering, and wave-like tunnelling between branches, on forces from r²SCAN+rVV10", "program": "The DFT code, phono3py 4.13 and FourPhonon 1.3, with our own scripts for the force constants", "known_error": "In our test of r²SCAN near 300 K on 44 crystals that are bonded in three dimensions, it lay typically 13% above single crystals' measured values and 50% above polycrystals', and one in ten was off by a factor of 2."}, "notes": ["The crystal is taken as perfectly ordered, and any mixing of its elements on one kind of site, as in a solid solution, would usually lower the conductivity, and greatly if their masses differ widely.", "The conductivity is a mean over directions, for the perfect lattice as it is at 0 K, whether or not that survives to this temperature.", "The force constants were fitted to the forces in 128 randomly displaced supercells, with Born charges found by perturbation theory with r²SCAN.", "The strongest bonds set the cubic forces' share, which says little of a loosely held atom.", "The carriers' medians are weighted by the heat that each mode carries, and that of the free path needn't be the product of the other two. These medians follow whichever modes still carry the heat, so more scattering can raise them.", "Branches are counted from the lowest at each wavevector.", "The phonons' mesh has 810 wavevectors, and a listed mode's share of the heat is that of all its equivalent wavevectors together. The modes nearest Γ also stand for the longer waves that the mesh misses, so their shares, and those of the lowest frequencies, depend on the mesh.", "Tunnelling between branches is in the conductivity, and is left out of the shares of the heat and of the medians.", "Wavevectors q are in the reciprocal axes of the conventional cell.", "The values leave out spin–orbit coupling.", "The remaining notes are on the crystal's structure and ground state.", "The gap in r²SCAN+rVV10 is typically 20 to 30% too narrow, by our tests.", "With spin–orbit coupling a gap in r²SCAN+rVV10 is usually too narrow, so it needn't be nearer the real one than the gap without."], "structure": {"cell": {"a": 7.27, "c": 10.669}, "sites": [["Al", "8b", 0, 0.2213, 0], ["Te", "4a", 0, 0, 0.6017], ["Se", "8b", 0, 0.25, 0.2249]], "relaxed_in": "r²SCAN+rVV10", "starting_structure": "a calculated one, made by putting other elements into a structure from the Materials Project or the Crystallography Open Database and relaxing it with the learned potential PET-OMat"}, "values": {"conductivity_W_per_m_K": 3.7, "conductivity_by_axis_W_per_m_K": {"a": 3.6, "b": 3.6, "c": 3.9}, "isotopically_pure_conductivity_W_per_m_K": 3.8, "conductivity_in_100_nm_grains_W_per_m_K": 1.8, "conductivity_by_axis_within_one_100_nm_grain_W_per_m_K": {"a": 1.8, "b": 1.8, "c": 1.7}, "frequency_below_which_heat_is_carried_in_100_nm_grains_cm-1": {"50%": 44, "90%": 142}, "percent_of_heat_by_the_lowest_three_branches_in_100_nm_grains": 54, "lattice_thermal_diffusivity_mm2_per_s": 2.8, "isochoric_heat_capacity_MJ_per_m3_K": 1.33, "heat_carriers": {"median_free_path_nm": 170, "median_speed_km_per_s": 1.9, "median_lifetime_ps": 68, "percent_of_heat_capacity_that_carries_half_the_heat": 0.37}, "frequency_below_which_heat_is_carried_cm-1": {"50%": 26, "90%": 105}, "percent_of_heat_by_frequency_cm-1": {"0 to 20": 27, "20 to 40": 45, "40 to 60": 8, "60 to 80": 6, "80 to 100": 3, "100 to 120": 4, "120 to 140": 2, "140 to 160": 2, "over 160": 3}, "percent_of_heat_by_branch": {"1": 20, "2": 32, "3": 25, "4": 2, "5": 4, "6": 1, "7 to 30": 15}, "modes_that_carry_the_most_heat": [{"branch": 2, "at": "q = (1/9, 0, 1/5)", "equivalent_wavevectors": 8, "frequency_cm-1": 18, "speed_km_per_s": 2.2, "lifetime_ps": 210, "percent_of_heat": 6.8}, {"branch": 3, "at": "q = (1/9, 0, 0)", "equivalent_wavevectors": 4, "frequency_cm-1": 20, "speed_km_per_s": 3.7, "lifetime_ps": 150, "percent_of_heat": 6.7}, {"branch": 3, "at": "q = (0, 0, 1/5)", "equivalent_wavevectors": 2, "frequency_cm-1": 22, "speed_km_per_s": 3.3, "lifetime_ps": 230, "percent_of_heat": 5.3}, {"branch": 3, "at": "q = (1/9, 0, 1/5)", "equivalent_wavevectors": 8, "frequency_cm-1": 28, "speed_km_per_s": 3.0, "lifetime_ps": 72, "percent_of_heat": 4.2}, {"branch": 2, "at": "q = (1/9, 0, 0)", "equivalent_wavevectors": 4, "frequency_cm-1": 12, "speed_km_per_s": 2.3, "lifetime_ps": 220, "percent_of_heat": 3.9}, {"branch": 1, "at": "q = (1/9, 1/9, 1/5)", "equivalent_wavevectors": 8, "frequency_cm-1": 20, "speed_km_per_s": 2.0, "lifetime_ps": 140, "percent_of_heat": 3.2}, {"branch": 2, "at": "q = (1/9, 1/9, 0)", "equivalent_wavevectors": 4, "frequency_cm-1": 18, "speed_km_per_s": 2.4, "lifetime_ps": 190, "percent_of_heat": 3.0}, {"branch": 2, "at": "q = (1/9, 1/9, 1/5)", "equivalent_wavevectors": 8, "frequency_cm-1": 22, "speed_km_per_s": 2.1, "lifetime_ps": 110, "percent_of_heat": 2.9}], "heat_capacity_weighted_anharmonic_linewidth_percent_of_frequency": 1.1, "cubic_forces_at_classical_thermal_displacements_percent_of_harmonic": 18, "four_phonon_percent_of_heat_carrying_phonons_scattering": 10, "tunnelling_percent_of_conductivity": 2}, "ground_state": {"method": "r²SCAN+rVV10", "program": "dft", "energy_above_hull_meV_per_atom": 0, "magnetic_order": "none"}, "notes_on_the_results": {"notes": ["The conductivity would be 13% higher without four-phonon scattering, and unchanged in the relaxation-time approximation.", "Our own correction for the longest sound waves, which phono3py's mesh samples poorly, gives 17% of the conductivity.", "The grains' walls are taken to scatter every phonon. The conductivity in grains includes 0.08 W/(m K) of tunnelling, which was calculated again with the walls' scattering added to the modes' widths. The values by axis within one grain include tunnelling.", "By the fitted force constants, the lowest optical mode at Γ is 51 cm⁻¹, moving the atoms mostly perpendicular to c, with 84% of its kinetic energy on Te and 13% on Se; and the lowest mode of the waves that double the cell, at q = (1/2, 0, 1/2), is 33 cm⁻¹, moving the atoms mostly perpendicular to c, with 54% of its kinetic energy on Te, 35% on Se and 11% on Al. Under 40 cm⁻¹ the fit can be off by tens of cm⁻¹, and can hide a weak instability. A mode can be low because its atoms are heavy, so these shares needn't show which atom is held most loosely.", "A separate calculation of its harmonic spectrum, by frozen waves, found no imaginary mode at its own wavevectors."]}, "run_times": {"this_property": ["Drawing of randomly displaced supercells: 1 s on 4 vCPUs (AMD EPYC).", "r²SCAN+rVV10 single point, 132 runs: from 6 s (30 atoms, 12 k-points) to 23 s (50 atoms, 9 k-points) on 16 vCPUs (AMD EPYC), summing to 27 min.", "r²SCAN DFPT permittivity and Born charges with their ground state (10 atoms, 75 k-points, further k-points of its own for the field's response): 16 s on 16 vCPUs (AMD EPYC).", "phono3py and FourPhonon, phonon Boltzmann transport with three-phonon scattering and randomly sampled four-phonon processes, after a fit of force constants to given forces (10 atoms, 810 three-phonon q-points): 2.6 min on 16 vCPUs (AMD EPYC).", "Together these used 7.9 vCPU-hours."]}}